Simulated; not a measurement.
{"formula": "Hf2TiRh5", "space_group": "Pbam", "property": "relaxed structure and formation energy", "method": {"name": "r²SCAN", "program": "dft", "known_error": "On alloys and other crystals with few anions or none in our tests, it missed measured formation enthalpies by 0.05 eV per atom and volumes by 1.5% on average. Its competing phases and elements may have used any of our builds. Put on one zero, their energies agreed within 0.13 meV per atom in nine of ten, but about one magnetic run in fifty ended in another state."}, "notes": ["A learned potential took the relaxation's first steps, and DFT finished it. No distortion of lower symmetry was looked for, except any that an order of spins or orbitals brings, so the crystal may be unstable against one.", "The values with spin–orbit coupling rest on a further run, with no atom moved. All the others leave it out.", "The hull is built from a list of measured and predicted phases of these elements, in the same method. Most of those were relaxed by a learned potential and then loosely by DFT, which in a few left the potential's cell as it was.", "In our tests the cohesive energies of 22 transition metals missed by 0.4 eV per atom on average, and a compound carries its elements' errors in proportion.", "The states at the Fermi level are averaged over about 0.1 eV.", "A label such as Rh1 counts that element's sites, in the structure's order.", "The formation energy is relative to hcp Hf, ω-Ti (lower in r²SCAN than its usual form) and fcc Rh.", "Our list of phases has no other structure of this formula, so none was compared."], "values": {"formation_energy_eV_per_atom": -0.936, "energy_above_hull_meV_per_atom": 0, "cohesive_energy_eV_per_atom": 6.51, "band_gap_eV": 0.0, "states_at_fermi_level_per_eV_per_atom": 0.47, "unenhanced_sommerfeld_coefficient_mJ_per_K2_per_mol_of_atoms": 1.1, "density_g_per_cm3": 12.33, "volume_Å3_per_atom": 15.47, "magnetic_order": "none", "formation_energy_with_spin_orbit_eV_per_atom": -0.937, "band_gap_with_spin_orbit_eV": 0.0, "states_at_fermi_level_with_spin_orbit_per_eV_per_atom": 0.47, "dimensions_of_bonding": 3, "is_polar": false, "nearest_neighbours_Å": {"Ti–Rh": 2.56, "Hf–Rh": 2.69}, "neighbours": {"Hf": "10 Rh at 2.69 to 2.89 Å and 2 Ti at 3.20 Å", "Ti": "8 Rh (4 at 2.56, 2 at 2.61 and 2 at 2.76 Å) and 4 Hf at 3.20 Å", "Rh1": "4 Hf at 2.75 Å, 2 Ti at 2.76 Å and 6 Rh (2 at 2.85 and 4 at 2.96 Å) [cuboctahedron]", "Rh2": "2 Ti at 2.56 Å, 4 Hf at 2.70 to 2.89 Å and 7 Rh at 2.95 to 2.98 Å", "Rh3": "1 Ti at 2.61 Å, 4 Hf (2 at 2.69 and 2 at 2.81 Å) and 7 Rh at 2.77 to 2.97 Å"}, "shortest_distances_of_other_pairs_Å": {"Hf–Hf": 3.57}, "lowest_mixture_of_other_formulas": [{"formula": "Hf3Rh5", "space_group": "Pbam", "share_of_atoms": 0.667, "formation_energy_eV_per_atom": -0.945, "structure_is_from": "the Materials Project"}, {"formula": "Ti3Rh5", "space_group": "Pbam", "share_of_atoms": 0.333, "formation_energy_eV_per_atom": -0.838, "structure_is_from": "the Materials Project"}], "energy_above_that_mixture_meV_per_atom": -27}, "structure": {"cell": {"a": 5.524, "b": 10.741, "c": 4.173}, "sites": [["Hf", "4g", 0.1617, 0.3561, 0], ["Ti", "2b", 0, 0, 0.5], ["Rh", "2d", 0, 0.5, 0.5], ["Rh", "4g", 0.1788, 0.1038, 0], ["Rh", "4h", 0.0924, 0.7613, 0.5]], "relaxed_in": "r²SCAN", "before_relaxation": {"source": "a guess, made by putting other elements into another crystal's structure, and relaxing or resizing it with learned potentials", "space_group": "Pbam", "cell": {"a": 5.549, "b": 10.684, "c": 4.191}, "sites": [["Hf", "4g", 0.1541, 0.3556, 0], ["Ti", "2b", 0, 0, 0.5], ["Rh", "2d", 0, 0.5, 0.5], ["Rh", "4g", 0.1735, 0.1028, 0], ["Rh", "4h", 0.1027, 0.7625, 0.5]]}}, "notes_on_the_results": {"notes": ["The relaxed crystal is itself among the listed phases, one built by analogy with a form of Hf₂Rh₅Si.", "No lower state came from starting with parallel spins."]}, "run_times": {"relaxation_and_ground_state": ["The learned potential PET-MAD, first guess at the structure, which DFT may not use (16 atoms): 12 s on 4 vCPUs (AMD EPYC).", "r²SCAN single point, 2 runs (16 atoms): 31 s (140 k-points, light settings) and 34 s (40 k-points, spin-polarised) on 4 vCPUs (Intel Xeon).", "r²SCAN single point, 3 runs (16 atoms): from 16 s to 34 s (both of those: 140 k-points, spin-polarised, light settings) on 16 vCPUs, summing to 68 s.", "r²SCAN relaxation (16 atoms, 168 k-points, 6 steps): 12 s on 16 vCPUs (AMD EPYC).", "r²SCAN single point with band energies (16 atoms, 180 k-points, bands at 182 k-points): 38 s on 16 vCPUs (Intel Xeon).", "r²SCAN single point with density of states (16 atoms, 108 k-points, 864-point k-mesh for the density of states): 25 s on 16 vCPUs (Intel Xeon).", "r²SCAN+SOC single point with density of states (16 atoms, 108 k-points, 864-point k-mesh for the density of states): 71 s on 16 vCPUs (AMD EPYC).", "Together these used 62 vCPU-minutes."]}}